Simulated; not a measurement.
{"formula": "GdScSb", "space_group": "P4/nmm", "property": "magnetic ground state among collinear orders", "method": {"name": "r²SCAN+rVV10", "program": "dft", "known_error": "On compounds whose moments are Gd's in our tests, it told rightly whether a magnet has a net moment or is an antiferromagnet in 74 of 88, and gave a net moment to 14 of the 68 antiferromagnets. Its competing phases and elements may have used one too. Put on one zero, their energies agreed within 0.13 meV per atom in nine of ten, but about one magnetic run in fifty ended in another state."}, "notes": ["The moments are spins alone, and a site's is that within a sphere whose radius is about 0.4 of its atom's shortest bond.", "The values with spin–orbit coupling rest on a further run, with no atom moved and the spins started along c. All the others leave it out.", "The polarisation is averaged over about 0.1 eV.", "r²SCAN+rVV10 can give a metal moments that are too large, or that the real one lacks, and can choose the wrong order."], "caution": "Some of these results are doubtful; see the notes after them.", "values": {"magnetic_order": "ferrimagnetic", "kind_of_order_is_decided_in_this_method": true, "net_moment_μB_per_formula_unit": 0.47, "magnetisation_T": 0.07, "site_moments_μB": {"Gd": [7.34, -7.34], "Sc": 0.33, "Sb": [0.07, -0.07]}, "spin_polarisation_at_fermi_level_percent": 42, "with_spin_orbit": {"sizes_of_spin_moments_μB": {"Gd": 7.3, "Sc": 0.33}, "net_spin_moment_μB_per_formula_unit": 0.46}, "without_it_on_the_same_k_points": {"sizes_of_spin_moments_μB": {"Gd": 7.33, "Sc": 0.33}, "net_spin_moment_μB_per_formula_unit": 0.46}, "list_of_orders": [{"order": "the ground state's order (spins opposed in none of the Sc–Sc pairs at 3.05 Å, none of the Gd–Gd pairs at 3.88 Å and all at 6.66 Å)", "energy_meV_per_magnetic_atom": -38}, {"order": "parallel spins", "energy_meV_per_magnetic_atom": 0}, {"order": "spins opposed in none of the Sc–Sc pairs at 3.05 Å, half of the Gd–Gd pairs at 3.88 Å and half at 6.66 Å", "energy_meV_per_magnetic_atom": 26}]}, "structure": {"origin_choice": 2, "cell": {"a": 4.328, "c": 8.3}, "sites": [["Gd", "2c", 0.25, 0.25, 0.3543], ["Sc", "2a", 0.75, 0.25, 0], ["Sb", "2c", 0.25, 0.25, 0.7441]], "relaxed_in": "r²SCAN+rVV10", "starting_structure": "a calculated one from the Open Quantum Materials Database"}, "ground_state": {"method": "r²SCAN+rVV10", "program": "dft", "energy_above_hull_meV_per_atom": 0}, "notes_on_the_results": {"notes": ["By their coarse meshes of k-points, the list's energies can be several meV off.", "Learned potentials relaxed some other structures of this formula and put them higher, and DFT didn't calculate them, so one may still be lower.", "Spins are parallel out to 6.12 Å, and opposed in all of the Gd–Gd pairs at 6.63 Å and in none at 7.26 Å.", "This is the lowest state found from six collinear starts. The list's distances and energies, per Gd, are from rougher runs with fewer k-points, on the structure relaxed from parallel spins. With the two compared states relaxed and with the full k-points, this state lies 38 meV per Gd below parallel spins. The list leaves out further states, from +37 up."]}}